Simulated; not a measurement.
{"title": "Selective deposition: a molecule's loss from a full layer of Hacac [acetylacetone (enol)] on Cu₂O(100) with 5.6 bridging OH per nm² (a model of copper's native oxide), by H₂O [water]", "notation": "A star marks what is bound to the surface. Where an atom or a bond is called the face's, it may be the layer's.", "scope": "Only a few sorts of loss were searched, and “the by-product” is whatever leaves the layer. No other isomer of what leaves was searched.", "series": [{"series": "Selective deposition: a molecule's loss from a layer of Hacac [acetylacetone (enol)] on each surface, by H₂O [water]", "what_changes": "the surface"}, {"series": "Selective deposition: a molecule's loss from a layer of each inhibitor on Cu₂O(100) with 5.6 bridging OH per nm² (a model of copper's native oxide), by H₂O [water]", "what_changes": "the inhibitor"}, {"series": "Selective deposition: a molecule's loss from a layer of Hacac [acetylacetone (enol)] on Cu₂O(100) with 5.6 bridging OH per nm² (a model of copper's native oxide), by each co-reactant", "what_changes": "the co-reactant"}], "method": {"slab": "The slab was cut from the bulk crystal, with 4 planes of Cu, and an H on each outer O of both sides, so that every Cu is Cu(I) with two bonds. The whole slab was relaxed, and its lower half then held. Three anneals of 1.5 ps from 550 K in r²SCAN+rVV10 found no lower form. It carries a layer of C₅H₇O₂ from Hacac, held by O–Cu bonds, in place of some of the face's OH (Hacac + OH* → C₅H₇O₂* + H₂O), with 4 in the cell, or 2.8 per nm². Learned potentials proposed that packing, and it's full by our own criterion. For each sort of loss up to three molecules were tried, from the half that the potential finds better held (or the nearest pairs, for a disulfide), and the easiest is given. A weaker one may go sooner, and the last ones later. For this record DFT relaxed all but the 56 held atoms of the slab's 168 (Cu₆₄C₂₀H₄₀O₄₄), in a periodic cell of 11.96 by 11.96 Å at 90° (1.43 nm²) that is 30 Å high.", "dft": "Plane-wave PAW DFT, with a cutoff of 540 eV (around which the plane waves fade out), the Γ point alone, Gaussian smearing of 0.01 eV and a dipole correction. Each gas is one molecule in a box, at the same cutoff. Structures were converged on r²SCAN+rVV10's own forces, to 0.03 eV/Å unless a doubt says otherwise, by our optimiser, in which a learned potential only chooses the next point. Each energy is then a single point with a search for lower electronic states, magnetic ones included. The values in HSE06-D3(BJ), optB88-vdW and rev-vdW-DF2 are such single points on r²SCAN+rVV10's structures, and not those methods' own minima or saddles. ωB97M-V was run only where r²SCAN+rVV10 gives the slab a gap of over 1.2 eV in all the states concerned.", "search_for_poses": "The bound state is the lowest unreacted one that the searches for reactions met, so only places near the reacting sites were tried.", "search_for_reactions": "The sorts of reaction were chosen by rule, from the molecule's groups and the face's sites. Each was searched with the potential PET-MAD (PET-MAD-S 1.6, learned from r²SCAN without spin), with D3(BJ) added, from many docked starts at a few sites of each kind, by climbing from half-made bonds and by driving them. DFT followed the likeliest paths of the likeliest sorts, going by their tops and by how firmly their products are held. A product is its own path's, and a lower one may lie at another site. A saddle has a negative curvature in DFT, and was followed down on both sides. No barrier was searched for between the gas, the bound state and a path's own start. A lower path, or another reaction altogether, may exist.", "warnings": "The optimiser's points go through the program's interface for dynamics, which can warn of a trajectory's energy whenever the search jumps to an unrelated structure. A real change of electronic state at a given structure shows against its single point, and is then listed as a doubt.", "states": "All of these are r²SCAN+rVV10's, unless a key names another method. An atom's number is its place in the cell, and a bonded neighbour is any atom within about 1.3 times the sum of the covalent radii, which at a saddle can be a mere contact. Energies count from the surface before the step, with any arriving gas far away. An imaginary wavenumber is from DFT's curvature along a direction that the optimiser's model gave, so its size is a lower limit. A slab's gap and edges are those of the whole thin slab at its k-points, surface states and underside included, so they aren't the material's own. Where a molecule has no bound empty level, its LUMO is a state of its box. The dipole is the whole cell's, and is positive where its positive end is on top. Lists of vibrations hold the other atoms still, and so can give a smaller imaginary one. Positions are those of the molecule and the atoms that hold it, with the vacuum along +z."}, "known_errors": ["This method's transition states missed our check against measurements: r²SCAN+rVV10 put 18 of 19, mostly of small molecules on silicon and metals, lower against the gas than experiments do, and was off by 0.38 eV on average (76% of their mean size, or 3.7 decades in a rate at 250 °C), and rev-vdW-DF2 by 0.30 eV (59%). A second check judged r²SCAN+rVV10's mean errors by pass marks that we fixed beforehand. Its measurements are mostly of small molecules, and its desorptions mostly of weakly bound ones, near 200 K. The 55 free-energy barriers to desorption from metals were 22% off, mostly too high, which passes, but is no better than guessing one value for all (rev-vdW-DF2 was 30% off, mostly too low, and misses). Without Au and Ag r²SCAN+rVV10's error is 32%, which would miss. The 31 on bare oxides and graphite were 18% off, which passes (rev-vdW-DF2 was 29% off, and misses). The 20 prefactors of desorption were 1.5 decades off, mostly too high, which only just passes, but is no better than guessing one value for all. The 16 free-energy barriers to a first reaction on metals were 26% off, mostly too low, which misses (rev-vdW-DF2 was 26% off, mostly too low, and misses). The 14 free-energy barriers to a layer's decomposition on metals were 51% off, mostly too high, which misses, and is no better than guessing one value for all (rev-vdW-DF2 was 50% off, and misses). The worst was four times too high, in a perfect layer that left its fragments no free site, and 3 more layers gave no value. The 10 chances that a precursor reacts at a collision were 4.2 decades off, too high in 8, which misses, and is no better than guessing one value for all (rev-vdW-DF2 was 4.0 decades off, too high in 8, and misses). About half of those references are our estimates from the dose that saturates a face, whereas the calculation is for its best site. The 12 chances that H₂ or CH₄ reacts at a collision with a metal were 1.6 decades off, too high in 12, which passes (rev-vdW-DF2 was 1.0 decades off, too high in 10, and passes). The 43 full layers' densities were 27% off, which misses. On metals the outcome was right for 42 of 43 molecules that react on heating, and 18 of 27 that leave whole, which misses. Another 5 of its slowest cases hadn't ended. No rate was checked for a precursor of Mo, Ru or Hf, on a native oxide, or for any precursor on a layer.", "Outside the rates, energies are electronic ones, extrapolated to no smearing, with no zero-point, thermal or entropy terms and no spin–orbit coupling. They hold for this slab and coverage, and the slab's size wasn't varied for this case.", "The layer is one small, perfect patch, and its neighbours' rearranging adds noise to every energy. A molecule beside a gap, a step or an earlier loss may go much sooner. One that has made further bonds to the face or to its neighbours, which this layer leaves out, may go much later.", "These are calculated steps on ideal slabs, and no forecast of whether or where a film grows, even where the methods agree. A rule that we built on such steps called 22 of 50 published cases of selective deposition rightly (44%), where always saying “no selectivity” gets 25."], "doubts": ["A real native oxide is disordered, can have Cu(II) at its top, and has the metal beneath it. This slab has none of those, and no Cu that lacks a bond."], "binding": {"value": {"quantity": "adsorption energy, which is negative where it binds. With its sign turned it's the barrier to desorption, if none lies in the way of adsorption", "eV": {"r²SCAN+rVV10": -0.54, "HSE06-D3(BJ)": -0.46, "optB88-vdW": -0.49, "rev-vdW-DF2": -0.44}, "agreement": "The slab's 4 methods with dispersion agree on the sign, and span 0.10 eV, or 19% of r²SCAN+rVV10's value."}, "held_by": "2 hydrogen bonds between its H and the face's O and 1 hydrogen bond between its O and the face's H", "shortest_distances_Å": {"its H to the face's O": 1.72, "its O to the face's H": 1.89}, "states": {"the surface alone": {"bonded_neighbours_Å": {"O97": "H109 0.98, Cu83 1.84, Cu91 1.86", "O129": "C128 1.26, Cu81 2.21"}, "bader_charges_e": {"O97": -1.19, "O129": -1.24}, "gap_eV": {"r²SCAN+rVV10": 1.07, "HSE06-D3(BJ)": 2.17}, "band_edges_from_the_vacuum_eV": {"r²SCAN+rVV10": {"highest_filled": -2.98, "lowest_empty": -1.91}, "HSE06-D3(BJ)": {"highest_filled": -3.66, "lowest_empty": -1.49}}, "dipole_e_Å": 0.93}, "the free molecule": {"bonded_neighbours_Å": {"O169": "H170 0.96, H171 0.96", "H170": "O169 0.96", "H171": "O169 0.96"}, "bader_charges_e": {"O169": -1.13, "H170": 0.57, "H171": 0.57}, "homo_lumo_gap_eV": {"r²SCAN+rVV10": 7.22, "HSE06-D3(BJ)": 7.97}}, "the bound molecule": {"bonded_neighbours_Å": {"O97": "H109 0.98, Cu83 1.84, Cu91 1.87", "O129": "C128 1.26", "O169": "H171 0.97, H170 0.98", "H170": "O169 0.98", "H171": "O169 0.97"}, "bader_charges_e": {"O97": -1.21, "O129": -1.23, "O169": -1.25, "H170": 0.61, "H171": 0.6, "sum over the atoms from the gas": -0.04}, "gap_eV": {"r²SCAN+rVV10": 1.08, "HSE06-D3(BJ)": 2.27}, "dipole_e_Å": 0.81}}, "vibrations": {"method": "r²SCAN+rVV10, harmonic, with imaginary wavenumbers written as negative", "moving_atoms": "H4O3", "zero_point_energy_less_the_reactants_eV": 0.11, "wavenumbers_per_cm": [3560, 3397, 3368, 3331, 1692, 1000, 994, 934, 921, 858, 730, 659, 598, 508, 461, 427, 261, 254, 179, 153, 132]}, "positions_Å": "Cu83 2.95 13.37 13.74; Cu91 2.98 10.54 13.84; O97 2.98 12.01 14.99; H109 3.87 12.01 15.40; C128 3.01 7.52 17.41; O129 3.04 8.20 16.35; O169 1.58 10.39 16.79; H170 2.26 9.69 16.66; H171 1.90 11.10 16.20"}, "reactions": [{"sort": "the group's replacement by the co-reactant", "equation": "C₅H₇O₂* + H₂O → Hacac + OH*", "reacting_bonds": {"where_the_path's_search_began": "at a Cu atom bonded to two O, for the first molecule that was tried", "bonds_to_form": ["H170–O133", "O169–Cu89"], "bonds_to_break": ["O169–H170"], "bonds_free_to_break_or_stay": ["O129–Cu81", "O133–Cu81", "O133–Cu89"]}, "outcome": "One saddle was found on the path.", "doubts": ["Some of these results are doubtful; see the notes after them."], "values": [{"quantity": "barrier, from the bound molecule to the highest saddle", "eV": {"r²SCAN+rVV10": 0.84, "HSE06-D3(BJ)": 1.16, "optB88-vdW": 0.96, "rev-vdW-DF2": 0.91}, "agreement": "The slab's 4 methods with dispersion span 0.32 eV, or 38% of r²SCAN+rVV10's value."}, {"quantity": "energy of the highest saddle, from the reactants apart", "eV": {"r²SCAN+rVV10": 0.3, "HSE06-D3(BJ)": 0.69, "optB88-vdW": 0.46, "rev-vdW-DF2": 0.48}, "agreement": "The slab's 4 methods with dispersion agree on the sign, and span 0.39 eV, or 130% of r²SCAN+rVV10's value."}, {"quantity": "reaction energy with all the products on the surface, from the reactants apart", "eV": {"r²SCAN+rVV10": -0.42, "HSE06-D3(BJ)": -0.34, "optB88-vdW": -0.41, "rev-vdW-DF2": -0.41}, "agreement": "The slab's 4 methods with dispersion agree on the sign, and span 0.08 eV, or 19% of r²SCAN+rVV10's value."}, {"quantity": "reaction energy with the by-product in the gas, from the reactants apart", "eV": {"r²SCAN+rVV10": 0.35, "HSE06-D3(BJ)": 0.42, "optB88-vdW": 0.47, "rev-vdW-DF2": 0.22}, "agreement": "The slab's 4 methods with dispersion agree on the sign, and span 0.25 eV, or 71% of r²SCAN+rVV10's value."}, {"quantity": "desorption energy of the by-product, which includes the surface's relaxation afterwards, with no barrier searched for", "eV": {"r²SCAN+rVV10": 0.77, "HSE06-D3(BJ)": 0.75, "optB88-vdW": 0.88, "rev-vdW-DF2": 0.64}, "agreement": "The slab's 4 methods with dispersion agree on the sign, and span 0.24 eV, or 31% of r²SCAN+rVV10's value."}], "notes": ["Where two minima follow each other on the path, the saddle between them wasn't located. They can differ in conformation or in bonding."], "states": [{"state": "the path's start", "is": "a minimum", "energy_eV": -0.01, "lengths_Å": {"H170–O133": 1.63, "O169–Cu89": 1.87, "O169–H170": 0.99, "O129–Cu81": 2.24, "O133–Cu81": 1.94, "O133–Cu89": 3.66}, "other_bonds_since_the_reactants": "Cu81–Cu82, Cu81–Cu90 and Cu81–Cu91 formed"}, {"state": "the saddle", "is": "a saddle", "energy_eV": 0.3, "lengths_Å": {"H170–O133": 1.46, "O169–Cu89": 1.86, "O169–H170": 1.03, "O129–Cu81": 2.01, "O133–Cu81": 2.74, "O133–Cu89": 3.73}, "angles_deg": {"O169–H170–O133": 168, "Cu81–O133–H170": 59, "Cu89–O133–H170": 28, "H170–O169–Cu89": 120, "O133–Cu89–O169": 36}, "imaginary_wavenumber_per_cm": 37, "bonded_neighbours_Å": {"Cu81": "O74 1.95, O129 2.01, Cu82 2.50, Cu90 2.51, Cu91 2.55, Cu66 2.67", "Cu89": "O76 1.82, O169 1.86", "O129": "C128 1.28, Cu81 2.01", "O133": "C131 1.27", "O169": "H171 0.97, H170 1.03, Cu89 1.86", "H170": "O169 1.03"}, "bader_charges_e": {"Cu81": 0.64, "Cu89": 0.6, "O129": -1.25, "O133": -1.25, "O169": -1.24, "H170": 0.67}, "gap_eV": {"r²SCAN+rVV10": 0.95, "HSE06-D3(BJ)": 2.07}, "dipole_e_Å": 0.81, "other_bonds_since_the_reactants": "Cu81–Cu82, Cu81–Cu90 and Cu81–Cu91 formed"}, {"state": "intermediate 1", "is": "a minimum", "energy_eV": 0.27, "lengths_Å": {"H170–O133": 1.36, "O169–Cu89": 1.87, "O169–H170": 1.08, "O129–Cu81": 2.01, "O133–Cu81": 3.29, "O133–Cu89": 3.65}, "other_bonds_since_the_reactants": "Cu81–Cu82, Cu81–Cu90 and Cu81–Cu91 formed"}, {"state": "the path's end", "is": "a minimum", "energy_eV": -0.42, "lengths_Å": {"H170–O133": 1.0, "O169–Cu89": 1.84, "O169–H170": 2.28, "O129–Cu81": 3.06, "O133–Cu81": 4.23, "O133–Cu89": 4.4}, "bonded_neighbours_Å": {"Cu81": "O74 1.84, O169 1.86, Cu89 2.83, Cu65 2.83", "Cu89": "O76 1.83, O169 1.84, Cu81 2.83", "O129": "C128 1.25", "O133": "H170 1.00, C131 1.31", "O169": "H171 0.97, Cu89 1.84, Cu81 1.86", "H170": "O133 1.00"}, "bader_charges_e": {"Cu81": 0.6, "Cu89": 0.59, "O129": -1.22, "O133": -1.19, "O169": -1.17, "H170": 0.65}, "gap_eV": {"r²SCAN+rVV10": 0.91, "HSE06-D3(BJ)": 2.0}, "dipole_e_Å": 1.12, "other_bonds_since_the_reactants": "Cu81–O169 formed"}, {"state": "the surface after the step", "is": "a minimum", "lengths_Å": {"O169–Cu89": 1.85}, "bonded_neighbours_Å": {"Cu81": "O74 1.83, O169 1.85, Cu89 2.80", "Cu89": "O76 1.84, O169 1.85, Cu81 2.80", "O169": "H171 0.97, Cu81 1.85, Cu89 1.85"}, "bader_charges_e": {"Cu81": 0.58, "Cu89": 0.59, "O169": -1.17}, "gap_eV": {"r²SCAN+rVV10": 1.09, "HSE06-D3(BJ)": 2.29}, "band_edges_from_the_vacuum_eV": {"r²SCAN+rVV10": {"highest_filled": -3.2, "lowest_empty": -2.11}, "HSE06-D3(BJ)": {"highest_filled": -3.9, "lowest_empty": -1.61}}, "dipole_e_Å": 0.76, "other_bonds_since_the_reactants": "Cu81–O169 formed"}, {"state": "the leaving gas", "is": "a molecule of C₅H₈O₂", "lengths_Å": {"H170–O133": 1.04}, "bonded_neighbours_Å": {"O129": "C128 1.25", "O133": "H170 1.04, C131 1.31", "H170": "O133 1.04"}, "bader_charges_e": {"O129": -1.2, "O133": -1.2, "H170": 0.65}, "homo_lumo_gap_eV": {"r²SCAN+rVV10": 4.02, "HSE06-D3(BJ)": 4.88}}], "vibrations_at_its_top": {"method": "r²SCAN+rVV10, harmonic, with imaginary wavenumbers written as negative", "moving_atoms": "C5H10O4", "zero_point_energy_less_the_reactants_eV": 0.07, "wavenumbers_per_cm": [3575, 3314, 3173, 3133, 3118, 3088, 3075, 3017, 3009, 2482, 1614, 1581, 1535, 1476, 1468, 1459, 1455, 1407, 1371, 1368, 1270, 1206, 1040, 1031, 1024, 1024, 998, 978, 971, 944, 929, 861, 816, 788, 669, 644, 582, 561, 529, 495, 424, 403, 384, 283, 246, 231, 193, 172, 164, 150, 136, 115, 101, 71, 67, 36, -14]}, "positions_Å": {"the saddle": "Cu66 4.52 8.90 11.93; O74 2.95 8.72 12.87; O76 2.99 2.95 12.87; Cu81 3.97 8.20 14.45; Cu82 5.53 10.10 13.97; Cu89 2.96 4.55 13.74; Cu90 6.36 7.54 14.03; Cu91 2.94 10.40 13.66; C127 2.35 10.03 17.79; C128 3.06 8.82 17.23; O129 2.76 8.52 16.03; C130 3.94 8.09 18.03; C131 4.67 6.96 17.62; C132 5.48 6.23 18.66; O133 4.67 6.46 16.45; H134 1.28 9.81 17.85; H135 2.47 10.86 17.09; H136 2.72 10.30 18.78; H137 4.09 8.43 19.04; H138 5.85 6.90 19.45; H139 4.85 5.48 19.13; H140 6.31 5.71 18.19; O169 2.85 6.06 14.83; H170 3.52 6.20 15.59; H171 1.95 6.27 15.14", "the surface after the step": "O74 3.01 8.95 12.99; O76 2.99 3.04 12.92; Cu81 2.87 7.38 13.93; Cu89 2.89 4.59 13.90; O169 2.76 5.98 15.12; H171 1.86 5.95 15.47"}, "notes_on_the_results": {"doubts": ["O169–H170 parted between intermediate 1 and the path's end, where no saddle was located, so the saddles given are those of other parts of the step.", "The path's start lies 0.54 eV above the adsorbed complex. No path up to it was converged, so a higher saddle may lie there."]}}], "rates": {"about": "Rates are by transition-state theory, from each named method's energies on r²SCAN+rVV10's structures, with a value for each temperature. The spread is the range of the methods' logarithms. rev-vdW-DF2 and optB88-vdW are close kin, so their agreement shows little. Gases are ideal, with their translation, rigid rotation, symmetry number and spin. Calculated vibrations are r²SCAN+rVV10's harmonic ones, of the whole molecule and of the surface's light atoms that it engages. A small imaginary one counts as real, and any under 50 cm⁻¹ is raised to that. Every site is taken to cover 0.2 nm², to match the calculated one, to ignore its neighbours and to trap each molecule that strikes it while it's empty. Desorption follows from that by detailed balance. “At once” marks a constant over kT/h, about 10¹³ s⁻¹, where this theory fails and no spread is given. A reaction's rate is how fast an unreacted site is converted for good, if that were its only reaction. A layer's group that leaves as a molecule counts as lost only once it's in the gas. The rate includes the wait for a molecule, so it can't exceed the collisions, and methods that all reach that limit may still differ on the barrier. Tunnelling, other conformers and a weakly bound molecule's free gliding are left out, so the spread isn't the whole error. These are single steps on an ideal face, and not rates of growth.", "celsius": [150, 250, 350, 450], "gas_pressure_Pa": 10, "log10_collisions_with_a_site_per_second": [4.8, 4.7, 4.7, 4.7], "the_whole_molecule": {"vibrations": "calculated", "entropy_of_adsorption_J_per_mol_K_at_250_C_and_1_bar": -150, "desorption": {"log10_prefactor_per_second_at_250_C": 16.3, "arrhenius_activation_energy_eV_at_250_C": {"r²SCAN+rVV10": 0.44, "optB88-vdW": 0.39, "HSE06-D3(BJ)": 0.36}, "log10_rate_constant_per_second": {"r²SCAN+rVV10": [11.1, 12.1, 12.8, "at once"], "rev-vdW-DF2": [12.4, "at once", "at once", "at once"], "optB88-vdW": [11.7, 12.6, "at once", "at once"], "HSE06-D3(BJ)": [12.0, 12.9, "at once", "at once"], "spread": [1.3, null, null, null]}}, "log10_share_of_sites_taken_if_it_did_not_react": {"r²SCAN+rVV10": [-6.3, -7.4, -8.1, -8.6], "rev-vdW-DF2": [-7.6, -8.4, -8.9, -9.3], "optB88-vdW": [-6.9, -7.8, -8.5, -8.9], "HSE06-D3(BJ)": [-7.2, -8.1, -8.7, -9.1], "spread": [1.3, 1.0, 0.8, 0.7]}}, "reactions": [{"equation": "C₅H₇O₂* + H₂O → Hacac + OH*", "vibrations": "calculated", "over_its_transition_state_from_the_bound_molecule": {"log10_prefactor_per_second_at_250_C": 12.5, "arrhenius_activation_energy_eV_at_250_C": {"r²SCAN+rVV10": 0.8, "rev-vdW-DF2": 0.87, "optB88-vdW": 0.91, "HSE06-D3(BJ)": 1.12}, "log10_rate_constant_per_second": {"r²SCAN+rVV10": [3.0, 4.9, 6.1, 7.0], "rev-vdW-DF2": [2.2, 4.1, 5.5, 6.5], "optB88-vdW": [1.7, 3.7, 5.2, 6.2], "HSE06-D3(BJ)": [-0.7, 1.8, 3.5, 4.8], "spread": [3.7, 3.1, 2.6, 2.2]}}, "log10_reverse_rate_constant_per_second": {"r²SCAN+rVV10": [4.1, 5.7, 6.7, 7.4], "rev-vdW-DF2": [2.0, 4.0, 5.3, 6.2], "optB88-vdW": [2.3, 4.2, 5.4, 6.4], "HSE06-D3(BJ)": [0.4, 2.6, 4.2, 5.3], "spread": [3.7, 3.1, 2.5, 2.1]}, "desorption_of_its_by_product": {"log10_prefactor_per_second_at_250_C": 17.2, "arrhenius_activation_energy_eV_at_250_C": {"r²SCAN+rVV10": 0.64, "rev-vdW-DF2": 0.51, "optB88-vdW": 0.75, "HSE06-D3(BJ)": 0.63}, "log10_rate_constant_per_second": {"r²SCAN+rVV10": [9.5, 11.0, 12.0, 12.7], "rev-vdW-DF2": [11.1, 12.3, 13.1, "at once"], "optB88-vdW": [8.2, 10.0, 11.1, 11.9], "HSE06-D3(BJ)": [9.7, 11.2, 12.1, 12.8], "spread": [2.9, 2.3, 2.0, null]}}, "log10_chance_that_a_colliding_molecule_reacts_before_it_leaves": {"r²SCAN+rVV10": [-8.0, -7.2, -6.7, -6.2], "rev-vdW-DF2": [-10.2, -9.0, -8.1, -7.5], "optB88-vdW": [-10.0, -8.8, -8.0, -7.4], "HSE06-D3(BJ)": [-12.8, -11.1, -9.9, -9.0], "spread": [4.8, 3.9, 3.2, 2.8]}, "log10_rate_per_site_per_second": {"r²SCAN+rVV10": [-3.3, -2.5, -2.0, -1.6], "rev-vdW-DF2": [-5.4, -4.3, -3.4, -2.9], "optB88-vdW": [-5.2, -4.1, -3.3, -2.7], "HSE06-D3(BJ)": [-8.0, -6.3, -5.2, -4.3], "spread": [4.7, 3.8, 3.2, 2.7]}}]}, "run_times": ["r²SCAN+rVV10 relaxation, with the learned potential PET-MAD choosing the steps, 6 runs (156 to 171 atoms): 90 to 267 s each on 16 vCPUs (AMD EPYC, Intel Xeon).", "r²SCAN+rVV10 single point, with a search for lower electronic states, 10 runs (156 to 171 atoms): 251 to 644 s each on 16 vCPUs (AMD EPYC, Intel Xeon).", "r²SCAN+rVV10 relaxation of a molecule in the DFT code, with the learned potential PET-MAD choosing the steps, 2 runs (3 to 15 atoms): 14 to 82 s each on 8 vCPUs (AMD EPYC, Intel Xeon).", "r²SCAN+rVV10 single point of a molecule in the DFT code, with a search for lower electronic states, 2 runs (3 to 15 atoms): 15 to 64 s each on 8 vCPUs (AMD EPYC).", "search for the step's paths with the learned potential PET-MAD and D3(BJ) (171 atoms): 5,563 s on 32 vCPUs (Intel Xeon).", "r²SCAN+rVV10 search for saddles and their ends in the DFT code, with the learned potential PET-MAD choosing the steps (171 atoms): 2,490 s on 16 vCPUs (AMD EPYC).", "anneals by molecular dynamics, and relaxations with a learned potential, and not DFT (156 atoms): 61 s on one shared H100.", "rev-vdW-DF2 single point of a molecule in the DFT code, with a search for lower electronic states, 2 runs (3 to 15 atoms): 9 to 35 s each on 8 vCPUs (AMD EPYC).", "optB88-vdW single point of a molecule in the DFT code, with a search for lower electronic states, 2 runs (3 to 15 atoms): 16 to 36 s each on 8 vCPUs (AMD EPYC).", "HSE06-D3(BJ) single point of a molecule in the DFT code, with a search for lower electronic states, 2 runs (3 to 15 atoms): 10 to 51 s each on 8 vCPUs (AMD EPYC).", "rev-vdW-DF2 single point, with a search for lower electronic states (168 atoms): 71 s on 16 vCPUs (AMD EPYC).", "optB88-vdW single point, with a search for lower electronic states (168 atoms): 107 s on 16 vCPUs (AMD EPYC).", "HSE06-D3(BJ) single point, with a search for lower electronic states (168 atoms): 24 s on one H200.", "rev-vdW-DF2 single points on 4 structures in the DFT code, with a search for lower electronic states (171 atoms): 791 s on 16 vCPUs (Intel Xeon).", "optB88-vdW single points on 4 structures in the DFT code, with a search for lower electronic states (171 atoms): 246 s on 16 vCPUs (AMD EPYC).", "HSE06-D3(BJ) single points on 4 structures in the DFT code, with a search for lower electronic states (171 atoms): 93 s on one H200.", "r²SCAN+rVV10 force constants by finite differences in the DFT code, 11 runs (156 to 171 atoms): 465 to 1,621 s each on 16 vCPUs (AMD EPYC, Intel Xeon).", "r²SCAN+rVV10 force constants by finite differences in the DFT code, 2 runs (3 to 15 atoms): 57 to 662 s each on 8 vCPUs (AMD EPYC)."]}